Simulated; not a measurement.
{"formula": "Ti3Pt4Bi2Sb2", "space_group": "I-42m", "property": "phonon spectrum", "method": {"name": "harmonic phonons by finite displacements in r²SCAN", "program": "The DFT code for the forces and phonopy 4.13 for the interpolation, with our own scripts for the force constants and sums", "known_error": "In our tests of r²SCAN on insulators without moments, the highest optical frequency at Γ, without any longitudinal shift, was typically 1.3% from the measured one (91 crystals) and the entropy at 298 K 1.2% (62), with nine in ten within about 6 and 4%, but one soft polar mode was 30% too low."}, "notes": ["The force constants are from frozen waves at 4 distinct wavevectors, on a superlattice that is at least 12 Å across.", "The LO–TO splitting is from Born charges and ε∞ found by perturbation theory with r²SCAN.", "The optical frequencies at Γ are without the shift of the longitudinal modes.", "The sums over the modes are given whether or not the crystal survives to each temperature, and leave out anharmonicity and thermal expansion.", "An instability between the calculated wavevectors could be missed, as could a weak one to a uniform strain.", "The Debye temperature is that of a Debye spectrum with the same mean frequency, and can lie far from the usual one, which rests on the sound waves.", "The dispersion's lines are in the reciprocal axes of the conventional cell, and run from Γ up to the wave that doubles the primitive cell. A point with * is interpolated, which is least sure for the lowest branches, and can make a real mode imaginary. At ζ = 0 the longitudinal modes have their shift for that direction.", "Wavevectors q are in the reciprocal axes of the conventional cell.", "The vibrations are calculated without spin–orbit coupling, which can shift them with such heavy atoms."], "caution": "The crystal's structure or ground state is in some doubt; see the notes after the results.", "structure": {"cell": {"a": 6.258, "c": 12.417}, "sites": [["Ti", "2a", 0, 0, 0], ["Ti", "4d", 0, 0.5, 0.25], ["Pt", "8i", 0.2304, 0.2304, 0.1356], ["Bi", "4c", 0, 0.5, 0], ["Sb", "4e", 0, 0, 0.2688]], "relaxed_in": "r²SCAN", "starting_structure": "a calculated one from the Open Quantum Materials Database"}, "values": {"has_imaginary_modes": false, "highest_frequency_cm-1": 267, "optical_frequencies_at_gamma_cm-1": [76, 76, 82, 82, 88, 95, 110, 110, 114, 118, 134, 134, 134, 136, 156, 164, 164, 169, 179, 186, 186, 218, 228, 228, 247, 249, 249, 252, 263, 263], "highest_longitudinal_frequency_at_gamma_cm-1": 264, "frequencies_at_zone_boundary_cm-1": {"q = (1/2, 1/2, 0)": [45, 58, 61, 66, 73, 75, 75, 82, 99, 107, 118, 120, 122, 125, 140, 141, 143, 144, 172, 174, 185, 187, 192, 192, 220, 220, 225, 228, 246, 253, 261, 264, 267], "q = (0, 0, 1)": [47, 47, 61, 61, 78, 78, 78, 85, 88, 97, 112, 112, 132, 135, 136, 139, 139, 141, 164, 164, 166, 176, 186, 186, 230, 236, 236, 244, 244, 247, 252, 261, 261], "q = (1/2, 0, 1/2)": [47, 58, 60, 61, 70, 80, 82, 90, 96, 105, 112, 117, 119, 127, 130, 139, 143, 146, 165, 165, 180, 182, 189, 191, 218, 231, 240, 244, 247, 247, 250, 259, 262]}, "dispersion_cm-1": {"(ζ, 0, 0)": {"ζ = 0": [0, 0, 0, 76, 76, 82, 82, 88, 95, 110, 110, 114, 118, 134, 134, 136, 136, 156, 164, 164, 169, 179, 186, 192, 218, 228, 237, 247, 249, 250, 252, 263, 264], "ζ = 1/2*": [52, 54, 54, 65, 74, 82, 83, 83, 97, 108, 110, 115, 121, 126, 134, 137, 143, 148, 164, 165, 181, 181, 189, 191, 220, 229, 240, 244, 245, 249, 251, 259, 261], "ζ = 1": [47, 47, 61, 61, 78, 78, 78, 85, 88, 97, 112, 112, 132, 135, 136, 139, 139, 141, 164, 164, 166, 176, 186, 186, 230, 236, 236, 244, 244, 247, 252, 261, 261]}, "(ζ, ζ, 0)": {"ζ = 0": [0, 0, 0, 76, 76, 82, 82, 88, 95, 110, 110, 114, 118, 134, 134, 136, 136, 156, 164, 164, 169, 179, 186, 192, 218, 228, 237, 247, 249, 250, 252, 263, 264], "ζ = 1/4*": [33, 40, 66, 67, 71, 74, 82, 89, 93, 112, 114, 117, 119, 124, 133, 136, 145, 151, 165, 172, 174, 183, 189, 192, 221, 223, 236, 244, 245, 246, 257, 261, 265], "ζ = 1/2": [45, 58, 61, 66, 73, 75, 75, 82, 99, 107, 118, 120, 122, 125, 140, 141, 143, 144, 172, 174, 185, 187, 192, 192, 220, 220, 225, 228, 246, 253, 261, 264, 267]}, "(0, 0, ζ)": {"ζ = 0": [0, 0, 0, 76, 76, 82, 82, 88, 95, 110, 110, 114, 119, 134, 134, 136, 136, 156, 164, 164, 171, 179, 186, 186, 227, 228, 228, 247, 249, 249, 258, 263, 263], "ζ = 1/2*": [28, 28, 51, 71, 71, 80, 80, 82, 90, 111, 111, 115, 121, 134, 137, 137, 139, 147, 164, 164, 169, 177, 186, 186, 228, 231, 231, 247, 247, 250, 253, 262, 262], "ζ = 1": [47, 47, 61, 61, 78, 78, 78, 85, 88, 97, 112, 112, 132, 135, 136, 139, 139, 141, 164, 164, 166, 176, 186, 186, 230, 236, 236, 244, 244, 247, 252, 261, 261]}}, "density_of_states": {"bin_width_cm-1": 20, "percent_of_modes": [0, 1, 5, 13, 8, 10, 11, 6, 9, 9, 1, 9, 12, 5]}, "mean_frequency_cm-1": 153, "mean_frequency_by_element_cm-1": {"Ti": 230, "Pt": 118, "Bi": 105, "Sb": 154}, "debye_temperature_of_the_mean_frequency_K": 293, "widest_gap_cm-1": 25, "branch_groups": [{"branches": 18, "range_cm-1": [0, 156], "kinetic_energy_percent": {"Pt": 53, "Bi": 32, "Sb": 12}}, {"branches": 6, "range_cm-1": [163, 193], "kinetic_energy_percent": {"Sb": 57, "Pt": 32}}, {"branches": 9, "range_cm-1": [218, 267], "kinetic_energy_percent": {"Ti": 87}}], "zero_point_energy_meV_per_atom": 28.4, "vibrational_free_energy_meV_per_atom": {"50 K": 28, "100 K": 23, "200 K": 2, "298 K": -31, "600 K": -173, "1000 K": -422}, "vibrational_entropy_J_per_K_mol_atoms": {"50 K": 4.5, "100 K": 13.2, "200 K": 27.0, "298 K": 36.2, "600 K": 53.2, "1000 K": 65.8}, "isochoric_heat_capacity_J_per_K_mol_atoms": {"50 K": 8.4, "100 K": 16.8, "200 K": 22.2, "298 K": 23.7, "600 K": 24.6, "1000 K": 24.8}, "isochoric_specific_heat_at_298_K_J_per_g_K": 0.164, "mean_on_site_force_constant_N_per_m": {"Ti": 155, "Pt": 187, "Bi": 158, "Sb": 190}, "rms_displacement_along_one_axis_at_298_K_Å": {"Ti": 0.072, "Pt": 0.073, "Bi": 0.078, "Sb": 0.073}, "rms_displacement_along_one_axis_at_0_K_Å": {"Ti": 0.041, "Pt": 0.03, "Bi": 0.031, "Sb": 0.033}, "rms_displacement_by_axis_at_298_K_Å": {"Ti": {"c": 0.073, "perpendicular to c": 0.072}, "Pt": {"c": 0.073, "perpendicular to c": 0.073}, "Bi": {"c": 0.069, "perpendicular to c": 0.081}, "Sb": {"c": 0.079, "perpendicular to c": 0.07}}}, "ground_state": {"method": "r²SCAN", "program": "dft", "energy_above_hull_meV_per_atom": 16, "magnetic_order": "none"}, "notes_on_the_results": {"notes": ["The zone's boundary is listed only where a wave doubles the cell. The softest mode there has 63% of its kinetic energy on Bi and 35% on Pt, and moves the atoms mostly perpendicular to c. Bi moves furthest.", "The remaining notes are on the crystal's structure and ground state.", "Without spin–orbit coupling, a narrow gap in r²SCAN of a compound of Sb, Te, Hg or Tl can be too wide as well as too narrow."]}, "run_times": {"this_property": ["r²SCAN single point (11 atoms, 256 k-points): 20 s on 4 vCPUs (AMD EPYC).", "r²SCAN single point, 45 runs: from 19 s (11 atoms, 256 k-points) to 2.6 min (22 atoms, 128 k-points) on 16 vCPUs, summing to 60 min.", "r²SCAN DFPT permittivity and Born charges with their ground state (11 atoms, 5×5×5 k-mesh, further k-points of its own for the field's response): 60 s on 16 vCPUs (Intel Xeon).", "phonopy, phonon spectrum and thermal properties from given force constants (11 atoms): 4 s on 4 vCPUs (AMD EPYC).", "phonopy, phonon density of states from given force constants (11 atoms): 2 s on 4 vCPUs (AMD EPYC).", "phonopy, phonon dispersion from given force constants (11 atoms): 2 s on 4 vCPUs (AMD EPYC).", "Together these used 16 vCPU-hours."]}}